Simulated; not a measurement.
{"formula": "BaRu2Ge2", "space_group": "Fddd", "property": "dilute substitutional solute", "of": {"solute": "La"}, "method": {"name": "r²SCAN supercell, relaxed in a fixed cell and corrected for its strain", "program": "dft", "known_error": "In pure non-magnetic metals, plain r²SCAN missed 22 measured heats of solution by 0.13 eV on average and up to 0.5, 32 changes of volume by 0.6 Å³ and up to 3.8, with transition metals' the worst, and 18 bindings with a vacancy by 0.07 eV and up to 0.2, and all three heats at saturation were 0.3 to 0.7 eV too high; no compound was checked."}, "notes": ["One atom of La took the place of one of Ba or Ge or Ru in a supercell of 60 atoms that repeats every 10.6 Å, and the atoms were relaxed in the fixed cell. Each of three unlike sites was calculated."], "structure": {"origin_choice": 2, "cell": {"a": 6.479, "b": 10.573, "c": 12.61}, "sites": [["Ba", "8a", 0.125, 0.125, 0.125], ["Ru", "16g", 0.125, 0.125, 0.5012], ["Ge", "16f", 0.125, 0.4487, 0.125]], "relaxed_in": "r²SCAN", "starting_structure": "a calculated one from the Materials Project"}, "values": {"replaces": "Ba", "heat_of_solution_from_its_element_eV": -2.07, "chemical_potential_of_the_replaced_atom_for_that_heat_from_its_element_eV": -1.6, "heat_of_solution_at_saturation_eV": 0.53, "change_of_volume_Å3_per_solute_atom": -6.3}, "ground_state": {"method": "r²SCAN", "program": "dft", "energy_above_hull_meV_per_atom": 0, "magnetic_order": "none"}, "notes_on_the_results": {"notes": ["Its heat of solution on Ba is −2.07 eV, counted from double hcp La (space group P6_3/mmc), so dissolving it gives off heat. That is for the growth of the host that favours the solute most, with a chemical potential, counted from the element at 0 K, of −1.60 eV for Ba, in equilibrium with elemental Ru and solid Ru₂Ge₃ from the Materials Project. The heat would be 0.82 eV on Ge and 1.43 eV on Ru, in the growth that favours each. So those differences needn't be site preferences. The La prefers the site of Ba to that of Ge by 3.51 eV where the host is grown poorest in Ba, the site of Ba to that of Ge by 1.64 eV where it is poorest in Ge, and the site of Ba to that of Ru by 3.24 eV where it is poorest in Ru. At saturation the heat on Ba is 0.53 eV, with chemical potentials, counted from the elements at 0 K, of −1.38 eV for La and −0.38 eV for Ba, in equilibrium with solid LaRu₂Ge₂ from the Materials Project. The higher the heat at saturation, the less dissolves.", "With the La on Ba, relaxing moves the nearest atoms: 10 Ge by 0.02 Å inwards; 8 Ru by 0.04 Å inwards on average. The La stays on the site, and as nearest neighbours has 10 Ge at 3.39 to 3.71 Å and 8 Ru at 3.43 to 3.57 Å. By the cell's stress and the host's bulk modulus, each atom of La would shrink the crystal by 6.3 Å³, or 29% of a mean atom's volume. This state has no moments, and no run started with one on the solute.", "On Ge the La would change the volume by +11.3 Å³, ends 0.50 Å off the site, and has 4 Ru at 2.45 to 2.92 Å. On Ru it would change the volume by +15.4 Å³, ends 1.27 Å off the site, and has 4 Ge at 2.78 to 3.09 Å, 2 Ru at 3.13 to 3.23 Å and 2 Ba at 3.23 Å.", "No site between the atoms was calculated. Each cell was relaxed again after the La had been pushed 0.3 Å off its place, so that no symmetry could hold it. That lowered the cell's energy by 0.02 eV for the lone La on Ge and 0.76 eV for the lone La on Ru, and the results above are for those forms. A lower form may still have been missed. Zero-point motion and the entropy of vibrations are left out."]}, "run_times": {"this_property": ["Choice of a supercell: 2 s on 16 vCPUs (AMD EPYC).", "r²SCAN single point, 13 runs: from 46 s (10 atoms, 720 k-points) to 5.3 min (60 atoms, 120 k-points) on 16 vCPUs (AMD EPYC), summing to 30 min.", "r²SCAN relaxation in a fixed cell, 11 runs (60 atoms, 16 k-points): from 39 s (4 steps) to 2.6 min (10 steps) on 16 vCPUs (AMD EPYC), summing to 15 min.", "Together these used 12 vCPU-hours.", "Its runs, timed or not, include those on the perfect crystal, but not any shared ones behind its elements' energies and its competing phases."]}}